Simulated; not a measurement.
{"formula": "Ti12ZnIn3", "space_group": "P4/mmm", "property": "magnetic ground state among collinear orders", "method": {"name": "r²SCAN", "program": "dft", "known_error": "On metals with no moment on V to Ni or in an f shell in our tests, it told rightly whether a magnet has a net moment or is an antiferromagnet in 4 of 7, gave moments to 7 of 18 that have no magnetic order, and made weak magnets' moments several times too large. Its competing phases and elements may have used any of our builds. Put on one zero, their energies agreed within 0.13 meV per atom in nine of ten, but about one magnetic run in fifty ended in another state."}, "notes": ["The moments are spins alone, and a site's is that within a sphere whose radius is about 0.4 of its atom's shortest bond.", "A label such as Ti1 counts that element's sites, in the structure's order.", "The polarisation is averaged over about 0.1 eV.", "r²SCAN can give a metal moments that are too large, or that the real one lacks, and can choose the wrong order."], "caution": "Some of these results are doubtful; see the notes after them.", "values": {"magnetic_order": "ferromagnetic", "kind_of_order_is_decided_in_this_method": true, "net_moment_μB_per_formula_unit": 17.68, "magnetisation_T": 0.71, "site_moments_μB": {"Ti1": 1.15, "Ti2": 1.21, "Ti3": 1.21, "Ti4": 1.11, "Ti5": 1.23, "Zn": -0.05, "In1": -0.06, "In2": -0.07}, "spin_polarisation_at_fermi_level_percent": 32, "list_of_orders": [{"order": "parallel spins", "energy_meV_per_magnetic_atom": 0}, {"order": "spins opposed in none of the Ti1–Ti4 pairs at 2.85 Å, none of the Ti4–Ti4 pairs at 2.96 Å, none of the Ti5–Ti5 pairs at 2.96 Å, all of the Ti3–Ti4 pairs at 2.97 Å and none of the Ti3–Ti5 pairs at 2.99 Å", "energy_meV_per_magnetic_atom": 16.2}, {"order": "spins opposed in half of the Ti1–Ti4 pairs at 2.85 Å, all of the Ti4–Ti4 pairs at 2.96 Å, all of the Ti5–Ti5 pairs at 2.96 Å, half of the Ti3–Ti4 pairs at 2.97 Å and half of the Ti3–Ti5 pairs at 2.99 Å (0.3 to 1.0 μB on Ti)", "energy_meV_per_magnetic_atom": 18.2}]}, "structure": {"cell": {"a": 4.182, "c": 16.628}, "sites": [["Ti", "1a", 0, 0, 0], ["Ti", "1b", 0, 0, 0.5], ["Ti", "2g", 0, 0, 0.2433], ["Ti", "4i", 0, 0.5, 0.1163], ["Ti", "4i", 0, 0.5, 0.3719], ["Zn", "1c", 0.5, 0.5, 0], ["In", "1d", 0.5, 0.5, 0.5], ["In", "2h", 0.5, 0.5, 0.2445]], "relaxed_in": "r²SCAN", "starting_structure": "a calculated one from the Alexandria database"}, "ground_state": {"method": "r²SCAN", "program": "dft", "energy_above_hull_meV_per_atom": 14}, "notes_on_the_results": {"notes": ["By their coarse meshes of k-points, the list's energies can be several meV off.", "This is the lowest state found from 38 collinear starts. The list's distances and energies, per Ti, are from rougher runs with fewer k-points, on the structure relaxed from parallel spins. With the two compared states relaxed and with the full k-points, the best other state (spins opposed in all of the Ti4–Ti4 pairs at 2.96 Å, all of Ti5–Ti5 at 2.96 Å, half of Ti3–Ti4 at 2.97 Å and half of Ti3–Ti5 at 2.99 Å) lies 11.7 meV per Ti higher. The list leaves out further states, from +19.7 up.", "The best other state has relaxed into a structure that differs from the ground state's by a strain of up to 1.8% and shifts of up to 0.03 Å. A start with parallel spins that is relaxed from there reaches no clearly lower form."]}}